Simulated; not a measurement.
{"formula": "U3Cu3Sb4", "space_group": "I-43d", "property": "Mössbauer parameters", "of": {"nucleus": "121Sb"}, "method": {"name": "r²SCAN", "program": "dft", "known_error": "In our tests its isomer shifts missed 16 measured ones by 0.5 mm/s on average, and its quadrupole couplings missed 83 measured ones of various elements, three of them Sb's, by 10% in the median."}, "notes": ["The parameters are for atoms at rest. Velocities are for the γ ray of 37.13 keV. The coupling is eQVzz, for the ground level's tabulated quadrupole moment Q of −543 mb (Stone, IAEA, INDC(NDS)-0833, 2021).", "The hyperfine field rests on the calculated magnetic order, leaves out its orbital and dipolar parts, and isn't given as a value. At Sb in Pd₂MnSb it was 15% too large (Phys. Rev. C 13, OSTI 7362589).", "The isomer shift is against InSb, from the density at the nucleus by a straight line that is fitted to the measured shifts of 16 sites. In our tests that line put InSb itself at +0.47 mm/s, and not at zero. How well it ranks similar crystals hasn't been tested.", "Spin–orbit coupling is left out, which can move the gradients at and beside U and Sb. In our tests it moved some heavy elements' by next to nothing, and Bi's in Bi₂Se₃ by over half.", "The gradients are those of the magnetic state, whose order, uneven filling of the orbitals or slight distortion can give a site a gradient or an asymmetry that the structure's symmetry forbids.", "A range runs over a site's atoms, which the magnetic state makes differ.", "The remaining notes are on the crystal's structure and ground state.", "A partly filled 5f shell has several states in r²SCAN, and a calculation can end in one that is up to 0.1 eV per atom above the lowest, with another gap and another ranking of the magnetic orders. In our tests, r²SCAN's volumes for metals with moments on uranium ran from 4% too small to 7% too large.", "DFT can miss strong correlation in the 5f bands of uranium, so the real states at the Fermi level may be quite different.", "r²SCAN can give a metal moments that are too large, or that the real one lacks, and can choose the wrong order."], "caution": "The crystal's structure or ground state is in some doubt; see the notes after the results.", "structure": {"cell": {"a": 9.698}, "sites": [["U", "12a", 0.375, 0, 0.25], ["Cu", "12b", 0.875, 0, 0.25], ["Sb", "16c", 0.0806, 0.0806, 0.0806]], "relaxed_in": "r²SCAN", "starting_structure": "a calculated one from the Materials Project"}, "values": {"sites": {"Sb": {"isomer_shift_mm_per_s": {"from": 1.14, "to": 1.2}, "quadrupole_coupling_mm_per_s": {"from": 7.18, "to": 7.51}, "Vzz_1e21_V_per_m2": {"from": -17.1, "to": -16.4}, "asymmetry": {"from": 0.05, "to": 0.23}, "Vzz_axis": "along ⟨111⟩", "contact_hyperfine_field_T": null}}}, "ground_state": {"method": "r²SCAN", "program": "dft", "energy_above_hull_meV_per_atom": 0, "magnetic_order": "antiferromagnetic", "kind_of_order_is_decided_in_this_method": false}, "notes_on_the_results": {"notes": ["At Sb the calculation gives a contact hyperfine field of size 0.5 to 11.3 T.", "By Löwdin's projections, Sb's valence shell holds 1.52 s and 3.66 p electrons, of which the p orbital along the axis of Vzz holds 1.29 electrons, and the two across it 1.18 each on average. These counts move charge from anions to cations, so they compare only between sites with like neighbours, and to about 0.03 electron. In our tests an imbalance of under 0.2 electron followed the gradient poorly. In a few test crystals an s electron was worth about −19 mm/s of shift, and a p electron +1.", "The remaining notes are on the crystal's structure and ground state.", "The ground state's moments on uranium are the spins alone, without the orbital moments that spin–orbit coupling brings. The real moments on uranium, and their order, may be quite different, and in many such metals they vanish.", "The magnetic order is undecided, since the lowest states are too close to rank with confidence.", "In its magnetic order, a distortion shifts atoms by up to 0.05 Å, which is averaged out in the structure that is given.", "The ground state's bands, in r²SCAN, touch or overlap only slightly, and that functional can close a real gap.", "Spin–orbit coupling takes the ground state's density of states at the Fermi level from 0.05 to 0.12 per eV per atom."]}, "run_times": {"this_property": ["r²SCAN single point with electric field gradients (40 atoms, 108 k-points, spin-polarised): 45 min on 32 vCPUs (Intel Xeon).", "r²SCAN single point with electric field gradients (40 atoms, 75 k-points, spin-polarised): 66 min on 16 vCPUs (AMD EPYC).", "r²SCAN single point (40 atoms, 108 k-points, spin-polarised): 41 min on 32 vCPUs (AMD EPYC).", "Together these used 63 vCPU-hours."]}}